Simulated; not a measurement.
{"formula": "Zn7Ga5", "space_group": "C2/m", "property": "electric field gradients and quadrupole couplings", "method": {"name": "r²SCAN", "program": "dft", "known_error": "In our tests on 74 crystals, 83 quadrupole couplings of various elements lay typically 10% from the measured ones, and within 25% four times in five, though small ones can be far off."}, "notes": ["The gradients are for atoms at rest. Vzz is the tensor's principal value of largest size. A coupling is the size of eQVzz/h, for the isotope's tabulated quadrupole moment Q (Stone, IAEA, INDC(NDS)-0833, 2021). A site's number counts its element's sites in the structure's order."], "caution": "Some of these results are doubtful; see the notes after them.", "values": {"sites": {"Zn1": {"Vzz_1e21_V_per_m2": -3.68, "asymmetry": 0.27, "isotope": "67Zn", "quadrupole_coupling_size_MHz": 10.9, "highest_NQR_line_MHz": 3.21}, "Zn2": {"Vzz_1e21_V_per_m2": -2.66, "asymmetry": 0.21, "isotope": "67Zn", "quadrupole_coupling_size_MHz": 7.84, "highest_NQR_line_MHz": 2.33}, "Zn3": {"Vzz_1e21_V_per_m2": -3.88, "asymmetry": 0.19, "isotope": "67Zn", "quadrupole_coupling_size_MHz": 11.5, "highest_NQR_line_MHz": 3.41}, "Zn4": {"Vzz_1e21_V_per_m2": -3.16, "asymmetry": 0.0, "isotope": "67Zn", "quadrupole_coupling_size_MHz": 9.32, "highest_NQR_line_MHz": 2.8}, "Ga1": {"Vzz_1e21_V_per_m2": -6.32, "asymmetry": 0.08, "Vzz_axis": "at 38° to its shortest bond (to Zn)", "isotope": "69Ga", "quadrupole_coupling_size_MHz": 26.1, "highest_NQR_line_MHz": 13.1}, "Ga2": {"Vzz_1e21_V_per_m2": -5.25, "asymmetry": 0.05, "Vzz_axis": "along a", "isotope": "69Ga", "quadrupole_coupling_size_MHz": 21.7, "highest_NQR_line_MHz": 10.9}, "Ga3": {"Vzz_1e21_V_per_m2": -6.51, "asymmetry": 0.23, "Vzz_axis": "at 39° to its shortest bond (to Zn)", "isotope": "69Ga", "quadrupole_coupling_size_MHz": 26.9, "highest_NQR_line_MHz": 13.6}}}, "structure": {"cell": {"a": 13.249, "b": 2.967, "c": 10.688, "beta": 114.95}, "sites": [["Zn", "2a", 0, 0, 0], ["Zn", "4i", 0.1558, 0, 0.7476], ["Zn", "4i", 0.1689, 0, 0.5027], ["Zn", "4i", 0.4902, 0, 0.7469], ["Ga", "2d", 0, 0.5, 0.5], ["Ga", "4i", 0.1769, 0, 0.2538], ["Ga", "4i", 0.3367, 0, 0.0056]], "relaxed_in": "r²SCAN", "starting_structure": "a calculated one from the Alexandria database"}, "ground_state": {"method": "r²SCAN", "program": "dft", "energy_above_hull_meV_per_atom": 94, "magnetic_order": "none"}, "notes_on_the_results": {"notes": ["By Löwdin's projections, Ga1's p orbital along the axis of Vzz holds 1.15 electrons, and the two across it 0.91 each on average; Ga2's p orbital along the axis of Vzz holds 1.14 electrons, and the two across it 0.86 each on average; Ga3's p orbital along the axis of Vzz holds 0.97 electrons, and the two across it 0.76 each on average. These counts move charge from anions to cations, so they compare only between sites with like neighbours, and to about 0.03 electron. In our tests such counts followed large changes of a gradient, but not always those of about 10%.", "At Zn1, Zn2, Zn3 and Zn4, a coarser mesh of k-points may change the gradient by up to a quarter, or by 0.04 × 10²¹ V/m² where it is small."]}, "run_times": {"this_property": ["r²SCAN single point with electric field gradients, 2 runs (12 atoms): 14 s (480 k-points) and 28 s (1,152 k-points) on 16 vCPUs (AMD EPYC).", "r²SCAN single point (12 atoms, 480 k-points): 22 s on 16 vCPUs (AMD EPYC).", "Together these used 17 vCPU-minutes."]}}